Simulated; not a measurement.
{"formula": "MnFe14Zn", "space_group": "Cmmm", "property": "electric field gradients and quadrupole couplings", "method": {"name": "r²SCAN", "program": "dft", "known_error": "In our tests on 74 crystals, none a known magnet or with a U, 83 quadrupole couplings lay typically 10% from the measured ones, but small ones can be far off, and in four salts with nearly degenerate d orbitals Fe's Mössbauer splittings were mostly 1.6 to 3 times too large."}, "notes": ["The gradients are for atoms at rest. Vzz is the tensor's principal value of largest size. A coupling is the size of eQVzz/h, for the isotope's tabulated quadrupole moment Q (Stone, IAEA, INDC(NDS)-0833, 2021). A site's number counts its element's sites in the structure's order.", "The gradients are those of the magnetic state, whose order, uneven filling of the orbitals or slight distortion can give a site a gradient or an asymmetry that the structure's symmetry forbids. Where it makes a site's atoms differ, the largest is given. An NQR line leaves out the hyperfine field of that order, which would split it.", "The remaining notes are on the crystal's structure and ground state.", "r²SCAN puts the magnetic metals Cr, Fe and Co too low in energy beside many of their compounds, so one that has been made can seem unstable, most of all where that element is among its competing phases.", "r²SCAN can give a metal moments that are too large, or that the real one lacks, and can choose the wrong order."], "caution": "Some of these results are doubtful; see the notes after them.", "values": {"sites": {"Mn": {"Vzz_1e21_V_per_m2": 2.47, "asymmetry": 0.67, "Vzz_axis": "along a", "isotope": "55Mn", "quadrupole_coupling_size_MHz": 19.7, "highest_NQR_line_MHz": 5.51}, "Fe1": {"Vzz_1e21_V_per_m2": -1.08, "asymmetry": 0.49}, "Fe2": {"Vzz_1e21_V_per_m2": 1.35, "asymmetry": 0.68}, "Fe3": {"Vzz_1e21_V_per_m2": 4.45, "asymmetry": 0.27}, "Fe4": {"Vzz_1e21_V_per_m2": 0.37, "asymmetry": 0.14}, "Fe5": {"Vzz_1e21_V_per_m2": 1.7, "asymmetry": 0.21}, "Fe6": {"Vzz_1e21_V_per_m2": 2.09, "asymmetry": 0.46}, "Zn": {"Vzz_1e21_V_per_m2": 0.46, "asymmetry": 0.23, "isotope": "67Zn", "quadrupole_coupling_size_MHz": 1.36, "highest_NQR_line_MHz": 0.405}}}, "structure": {"cell": {"a": 5.788, "b": 8.178, "c": 8.111}, "sites": [["Mn", "2a", 0, 0, 0], ["Fe", "2c", 0.5, 0, 0.5], ["Fe", "2d", 0, 0, 0.5], ["Fe", "4e", 0.25, 0.25, 0], ["Fe", "4f", 0.25, 0.25, 0.5], ["Fe", "8n", 0, 0.2469, 0.2474], ["Fe", "8o", 0.2515, 0, 0.2579], ["Zn", "2b", 0.5, 0, 0]], "relaxed_in": "r²SCAN", "starting_structure": "a calculated one from the Alexandria database"}, "ground_state": {"method": "r²SCAN", "program": "dft", "energy_above_hull_meV_per_atom": 55, "magnetic_order": "ferromagnetic"}, "notes_on_the_results": {"notes": ["By Löwdin's projections, Mn's d orbitals hold 5.82 electrons, and dxy + dx²−y² − (dxz + dyz)/2 − dz² is +0.01, with z along the axis of Vzz. These counts move charge from anions to cations, so they compare only between sites with like neighbours, and to about 0.03 electron. A positive imbalance makes Vzz more positive, but uneven p orbitals, which aren't counted, often outweigh it.", "At Fe1, Fe2, Fe3, Fe4, Fe5, Fe6 and Zn, a coarser mesh of k-points may change the gradient by up to a quarter, or by 0.04 × 10²¹ V/m² where it is small."]}, "run_times": {"this_property": ["r²SCAN single point with electric field gradients, 2 runs (16 atoms, spin-polarised): 2.4 min (500 k-points) and 3.7 min (968 k-points) on 16 vCPUs (Intel Xeon).", "r²SCAN single point (16 atoms, 1,024 k-points, spin-polarised): 4.3 min on 16 vCPUs (Intel Xeon).", "Together these used 2.8 vCPU-hours."]}}